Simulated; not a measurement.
{"formula": "Mg2RuIrSn4", "space_group": "Amm2", "property": "Bader charges", "method": {"name": "r²SCAN, with Bader's analysis of the density", "program": "our DFT code", "known_error": "In our tests on over 100 crystals, our DFT code's and VASP's mean charges of an element differed by 0.01 e in the median, and by about 0.3 e at most, in perchlorates, where our DFT code's match a calculation with all the electrons."}, "notes": ["Sites are numbered by element in the order of the structure's list, and are given only where an element's atoms differ by 0.05 e or more.", "A Bader charge is not an oxidation state: in a salt it's usually smaller, and in an alloy it also counts how the atoms share the space.", "Our own script averages the atoms' charges, and gives any maximum of the density on a bond between two like atoms of a non-metal or metalloid to those atoms.", "Electrons between the atoms, as in an electride, count as an atom's unless the density has a maximum there.", "The values leave out spin–orbit coupling."], "structure": {"cell": {"a": 8.154, "b": 4.051, "c": 9.87}, "sites": [["Mg", "2a", 0, 0, 0], ["Mg", "2b", 0.5, 0, 0.1322], ["Ru", "2a", 0, 0, 0.2835], ["Ir", "2b", 0.5, 0, 0.8472], ["Sn", "4c", 0.202, 0, 0.7073], ["Sn", "4c", 0.2946, 0, 0.4202]], "relaxed_in": "r²SCAN", "starting_structure": "a calculated one from the Open Quantum Materials Database"}, "values": {"mean_charges_e": {"Mg": 1.57, "Ru": -1.45, "Ir": -1.95, "Sn": 0.07}, "charges_of_unlike_sites_e": {"Sn1": 0.02, "Sn2": 0.11}, "mean_basin_volumes_Å3": {"Mg": 7.1, "Ru": 25.4, "Ir": 28.7, "Sn": 23.7}}, "ground_state": {"method": "r²SCAN", "program": "our DFT code", "energy_above_hull_meV_per_atom": 31, "magnetic_order": "none"}, "run_times": {"this_property": ["Our DFT code, r²SCAN single point with Bader charges (8 atoms, 576 k-points): 43 s on 4 vCPUs (AMD EPYC)."]}}